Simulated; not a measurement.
{"formula": "Pb2Hf3S8", "space_group": "C2/m", "property": "Bader charges", "method": {"name": "r²SCAN+rVV10, with Bader's analysis of the density", "program": "our DFT code", "known_error": "In our tests on over 100 crystals, our DFT code's and VASP's mean charges of an element differed by 0.01 e in the median, and by about 0.3 e at most, in perchlorates, where our DFT code's match a calculation with all the electrons."}, "notes": ["Sites are numbered by element in the order of the structure's list, and are given only where an element's atoms differ by 0.05 e or more.", "A Bader charge is not an oxidation state: in a salt it's usually smaller, and in an alloy it also counts how the atoms share the space.", "Our own script averages the atoms' charges, and gives any maximum of the density on a bond between two like atoms of a non-metal or metalloid to those atoms.", "The values leave out spin–orbit coupling."], "caution": "The crystal's structure or ground state is in some doubt; see the notes after the results.", "structure": {"cell": {"a": 14.112, "b": 7.431, "c": 6.471, "beta": 108.03}, "sites": [["Pb", "4i", 0.2682, 0, 0.8388], ["Hf", "2a", 0, 0, 0], ["Hf", "4h", 0, 0.2605, 0.5], ["S", "4i", 0.1033, 0, 0.3982], ["S", "4i", 0.3861, 0, 0.5456], ["S", "8j", 0.1064, 0.2353, 0.8965]], "relaxed_in": "r²SCAN+rVV10", "starting_structure": "a calculated one from the Alexandria database"}, "values": {"mean_charges_e": {"Pb": 1.18, "Hf": 2.25, "S": -1.14}, "charges_of_unlike_sites_e": {"S1": -1.2, "S2": -1.11, "S3": -1.13}, "mean_basin_volumes_Å3": {"Pb": 25.7, "Hf": 12.3, "S": 29.3}}, "ground_state": {"method": "r²SCAN+rVV10", "program": "our DFT code", "energy_above_hull_meV_per_atom": 39, "magnetic_order": "none"}, "notes_on_the_results": {"notes": ["The remaining notes are on the crystal's structure and ground state.", "Spin–orbit coupling narrows the gap in r²SCAN+rVV10 little, if at all. In our tests on such compounds of Pb, Bi or Po, that gap was typically 20 to 30% narrower than HSE06's, which may itself be too wide."]}, "run_times": {"this_property": ["Our DFT code, r²SCAN+rVV10 single point with Bader charges (13 atoms, 135 k-points): 18 s on 16 vCPUs (Intel Xeon)."]}}